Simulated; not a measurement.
{"material": "amorphous Co₇₂Hf₁₅Al₇Cr₆", "nominal_atomic_percent": {"Al": 7.0, "Co": 72.0, "Cr": 6.0, "Hf": 15.0}, "how_its_cells_were_made": "The learned potential PET-OMat-S 1.0 cooled 4 melts of about 100 atoms (starting temperature 2000 to 2200 K) at 22 to 25 K/ps, with its pressure corrected to DFT's, to 45% of their starting temperature, and then to 300 K in a few ps. VASP, in r²SCAN at one k-point, with collinear spin from a ferromagnetic start, then relaxed each glass's atoms and volume at 0 K. So fast a quench leaves more disorder than a real glass has, and the composition may really crystallise or unmix.", "cell": "Number 1 of 3. One cell's values scatter about the glass's.", "atoms_in_the_cell": {"Al": 7, "Co": 71, "Cr": 6, "Hf": 15}, "structure": {"method": "A learned potential's quench, relaxed in r²SCAN by VASP.", "cubic_cell_side_angstrom": 10.795, "positions_angstrom": {"Al": [[6.99, 5.24, 1.47], [6.48, 9.82, 10.49], [2.98, 6.69, 2.65], [1.59, 7.38, 4.75], [2.14, 0.5, 5.45], [6.02, 0.25, 8.26], [4.28, 6.85, 9.6]], "Co": [[10.5, 8.03, 6.29], [7.64, 0.33, 5.64], [2.41, 0.32, 2.84], [10.47, 6.46, 10.5], [10.51, 1.83, 8.29], [8.63, 9.0, 5.08], [2.47, 2.48, 4.05], [9.85, 10.46, 9.29], [6.3, 7.25, 0.22], [5.85, 9.68, 5.93], [5.55, 1.4, 6.23], [5.35, 8.77, 8.48], [9.15, 2.0, 2.12], [6.67, 1.5, 3.82], [1.59, 8.83, 2.31], [8.88, 6.9, 1.41], [6.29, 5.24, 5.5], [7.18, 3.87, 3.57], [10.56, 8.72, 0.55], [3.13, 4.06, 2.57], [5.35, 7.58, 2.48], [3.42, 2.31, 6.35], [8.93, 10.36, 0.8], [1.6, 10.05, 0.05], [5.64, 1.59, 10.5], [6.35, 7.54, 6.31], [0.2, 0.03, 1.95], [7.68, 3.0, 0.53], [2.95, 8.77, 8.87], [0.43, 6.84, 2.11], [9.63, 3.13, 6.66], [1.96, 6.68, 7.19], [4.09, 10.63, 9.77], [8.57, 8.19, 10.18], [0.59, 9.64, 4.27], [9.01, 2.33, 4.45], [4.61, 6.98, 4.82], [3.92, 10.53, 6.97], [8.34, 1.18, 7.63], [6.62, 2.53, 8.32], [10.0, 6.88, 4.17], [1.93, 7.47, 0.29], [8.48, 6.81, 6.17], [9.87, 4.11, 0.28], [1.27, 2.82, 6.79], [3.66, 3.83, 10.54], [9.27, 6.81, 8.25], [6.52, 9.84, 3.63], [1.67, 3.01, 9.38], [3.15, 4.41, 8.06], [5.19, 3.76, 6.98], [8.86, 0.12, 3.53], [2.11, 5.97, 9.38], [5.02, 3.2, 4.61], [0.18, 5.58, 5.97], [8.29, 5.56, 10.13], [4.35, 0.9, 4.27], [3.83, 8.11, 6.73], [4.94, 0.24, 2.0], [1.76, 9.17, 6.55], [7.9, 0.97, 9.95], [4.78, 6.04, 7.34], [1.21, 5.1, 3.58], [0.78, 2.73, 2.31], [4.45, 5.73, 0.97], [0.23, 1.19, 3.96], [8.81, 4.78, 5.18], [7.28, 8.78, 1.68], [8.68, 3.12, 9.21], [0.29, 3.43, 4.8], [7.17, 0.76, 1.63]], "Cr": [[9.61, 8.79, 2.77], [5.15, 5.27, 3.3], [6.87, 6.91, 8.65], [7.27, 2.94, 5.9], [4.1, 2.17, 8.68], [7.8, 4.73, 7.57]], "Hf": [[5.33, 2.9, 1.88], [3.76, 9.22, 4.11], [10.26, 0.12, 6.26], [7.4, 6.99, 3.77], [9.56, 4.62, 2.75], [10.59, 1.68, 10.77], [3.9, 8.94, 0.89], [1.49, 4.76, 0.76], [5.91, 4.45, 9.72], [10.78, 4.73, 8.52], [2.83, 1.58, 0.63], [8.15, 9.19, 7.74], [1.81, 0.41, 8.47], [3.09, 4.9, 5.36], [0.45, 8.3, 8.82]]}}, "density": {"method": "The volume that VASP's r²SCAN gave after the learned potential's quench.", "known_error": "Against 31 measured amorphous metals it was 3% high on average, and its root-mean-square error in a change was 9%.", "g_per_cm3": 9.72}}